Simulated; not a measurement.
{"capacitor": "A film of polar (Pca2₁) Hf₀.₅Zr₀.₅O₂ (001), 6 cation planes thick, at the polar bulk's lattice, between Ni(001) electrodes", "model": "It's a periodic stack at 0 K, which starts as one domain with abrupt, coherent interfaces, though the search may move their outermost anions. One slab of the electrode joins the film's top to the next image's bottom, which shorts the capacitor. The cell's area is 52.8 Å², each plane has 4 of the film's cations, and the electrodes are strained onto it. The alloy is one ordered arrangement, with the same composition in every layer, so its gap can differ from a random alloy's. Unless a change is named, the film starts stoichiometric, with each face ending in half of a plane of O, one for each outermost cation. Polarisation is counted from the cubic fluorite's, with every O kept between its two planes of cations.", "method": "Plane-wave PAW DFT in VASP 6.6.1 at 520 eV, with 4 irreducible k-points, Gaussian smearing of 0.15 eV and collinear spin. For each face the learned potential PET-MAD proposed structures, from a basin-hopping search of the registry and the outermost atoms' places, at one orientation of the electrode. Where it found several low ones, they were ranked by three DFT steps each, in a film of 6 cation planes whose middle was held as in the bulk. The whole stack's atoms and its third cell vector were then relaxed in r²SCAN+rVV10, with PET-MAD proposing the steps. Every other method is a single point on that structure. A barrier is the distance from the Fermi level to the film's band edge, extrapolated to its outermost cations along the straight line of the electrostatic potential at its middle's atoms, whose slope is the field. In a polar (001) fluorite that line is fitted with a tail from each face, which falls to 31% a plane, so its field is the one that the middle would have without the faces' distortions. r²SCAN+rVV10's edges are those of a crystal that repeats the film's middle, on a Γ-centred mesh and without spin–orbit coupling. Each other method's edges are those, moved by its difference from r²SCAN+rVV10 in the bulk. r²SCAN+rVV10, PBEsol, LDA and RPBE, whose gaps are too small, are each self-consistent in the whole stack. The values with HSE06's edges keep r²SCAN+rVV10's potential and Fermi level in the stack. The polarisation is the Berry phase of the crystal that repeats the middle, and the displacement field adds the electrons' response to the film's field, by PBEsol's optical permittivity. A layer's offset is null where it lacks a fifth or more of the bulk's anions. A contact is a pair within 1.2 times the sum of its covalent radii, and isn't a bond where anions lie between two metals.", "known_errors": "These ideal interfaces miss our marks against measured ones, which are rough, oxidised and full of defects. Our 52 barriers with HSE06's edges are a mean of 0.6 eV (28%) off, counting three that we couldn't calculate as wholly wrong, and their changes between electrodes 0.47 eV (94%), with 71% of signs right. In GaN the Fermi level always came out too near the valence band, by up to 1.2 eV. In our own tests, HSE06 in the whole stack differed from its edges alone by a mean of 0.15 eV, and by up to 0.7 (25%). An electrode twice as thick moved two stacks' barriers by up to 0.07 eV (3%), and Quantum ESPRESSO matched VASP's PBEsol barriers to a mean of 0.01 eV (under 1%). The barriers' changes on switching also miss our mark. Eight are a mean of 0.7 eV (130%) from measured ones, which is worse than guessing no change. SrRuO₃'s screening length on BaTiO₃ is 2.1 and 3.4 times two measured ones. An electrode twice as thick moved two stacks' changes by 0.05 eV (14 and 10%). Faces of nearly the same energy can have very different barriers, and the search can miss a lower one. Between HfO₂, Hf₀.₅Zr₀.₅O₂ and ZrO₂ on one electrode, beyond the usual shift between those films, 30% of the barriers differed by over 0.25 eV (14% of their mean), and the worst by 2.5 eV, which can reverse the change on switching. So such a difference may come from the face that was found, and not from the film or electrode.", "numerical_checks": "The relaxation took 5 DFT points, and left a largest force of 0.016 eV/Å.", "doubts": ["Some of these results are doubtful; see the notes after them."], "the_film's_bulk": {"lattice": "stress-free", "atoms_in_its_cell": 12, "that_cell's_r²SCAN+rVV10_edges_A": [5.245, 5.035, 5.057], "angles_deg": [90.0, 90.0, 90.0], "gaps_eV": {"r²SCAN+rVV10": 4.59, "PBEsol": 4.03, "LDA": 3.97, "RPBE": 4.14, "TASK": 5.33, "HSE06": 5.75}, "the_polar_phase's_r²SCAN+rVV10_polarisation_across_the_film_uC_per_cm2": 54.7, "its_PBEsol_optical_permittivity": 5.22}, "the_electrodes": {"crystal": "fcc Ni", "face": "Ni(001)", "r²SCAN+rVV10_bulk_a_b_c_A": [3.469, 3.469, 3.469], "principal_strains_to_fit_the_film_percent": [0.8, -3.2], "atomic_planes": 6, "atoms_in_its_first_plane": {"Ni": 9}}, "polarised_upwards": {"outcome": "It stays polar, with 109% of the bulk's polarisation across its middle.", "between_the_outermost_cation_planes_A": 12.47, "r²SCAN+rVV10_in_the_middle": {"upward_polarisation_of_its_structure_at_no_field_uC_per_cm2": 59.8, "strain_across_the_film_percent": -0.7}, "r²SCAN+rVV10_cation_planes_from_the_bottom": {"height_A": [0.0, 2.51, 5.04, 7.55, 10.06, 12.47], "cations'_offset_above_their_layer's_anions_A": [null, 0.31, 0.32, 0.33, 0.35, null], "that_offset_in_the_bulk_A": [0.29, 0.29, 0.29, 0.29, 0.29, 0.29], "states_at_the_Fermi_level_per_eV_and_cation": [0.037, 0.0021, 0.00016, 0.0004, 0.0043, 0.071], "cations'_mean_Bader_charge_e": [2.58, 2.67, 2.67, 2.67, 2.67, 2.41]}, "r²SCAN+rVV10_interfaces": {"bottom": {"outermost_cations_to_the_electrode's_first_plane_A": 2.77, "that_plane's_buckling_A": 0.36, "outermost_non-metals'_heights_beyond_those_cations_A": {"O": [1.25, 1.25, 1.26, 1.28]}, "contacts_from_the_film_to_the_electrode": [{"pair": "O–Ni", "per_nm2": 15.1, "shortest_and_mean_A": [1.87, 1.96]}, {"pair": "Hf–Ni", "per_nm2": 9.5, "shortest_and_mean_A": [2.75, 3.16]}, {"pair": "Zr–Ni", "per_nm2": 11.4, "shortest_and_mean_A": [2.88, 3.23]}], "Bader_charge_of_the_electrode's_nearer_half_e_per_nm2": 2.25, "outermost_non-metals'_mean_Bader_charges_e": {"O": -1.22}, "mean_moment_in_the_electrode's_first_plane_muB": 0.79, "search": "PET-MAD relaxed 192 structures, and DFT tried 4. In J/m² over the chosen one they had 0.07, 0.00, 0.04, 0.04 in r²SCAN+rVV10, roughly, and -0.00, 0.00, 0.02, 0.04 on PET-MAD."}, "top": {"outermost_cations_to_the_electrode's_first_plane_A": 2.28, "that_plane's_buckling_A": 0.48, "outermost_non-metals'_heights_beyond_those_cations_A": {"O": [0.15, 0.26, 0.32, 0.56]}, "contacts_from_the_film_to_the_electrode": [{"pair": "O–Ni", "per_nm2": 9.5, "shortest_and_mean_A": [1.98, 2.03]}, {"pair": "Hf–Ni", "per_nm2": 13.3, "shortest_and_mean_A": [2.54, 2.86]}, {"pair": "Zr–Ni", "per_nm2": 20.8, "shortest_and_mean_A": [2.56, 3.13]}], "Bader_charge_of_the_electrode's_nearer_half_e_per_nm2": -1.26, "outermost_non-metals'_mean_Bader_charges_e": {"O": -1.26}, "mean_moment_in_the_electrode's_first_plane_muB": 0.63, "search": "PET-MAD relaxed 192 structures, and DFT tried 4. In J/m² over the chosen one they had 0.00, 0.01, 0.01, 0.33 in r²SCAN+rVV10, roughly, and 0.00, 0.01, 0.02, 0.23 on PET-MAD."}}, "r²SCAN+rVV10_structure": {"formula": "O48Zr12Hf12Ni54", "cell_A": [[5.247, 5.035, 0.0], [-5.244, 5.035, 0.0], [-1.255, 3.33, 26.349]], "only_these_atoms_are_printed": "those from 0.7 Å inside the outermost cations' planes to 3.7 Å outside", "atoms_x_y_z_A": "Ni -0.24 1.23 -2.90; Ni 1.52 6.27 -2.85; Ni -2.02 6.29 -2.84; Ni -1.98 2.81 -2.79; Ni 3.25 4.69 -2.78; Ni 1.48 2.82 -2.78; Ni -3.73 4.70 -2.75; Ni -0.26 4.63 -2.69; Ni -0.24 7.86 -2.54; O 1.08 3.91 -1.28; O -1.51 3.82 -1.26; O 1.03 8.72 -1.25; O 3.76 3.75 -1.25; Zr 2.45 2.66 -0.03; Zr -2.76 2.66 -0.02; Hf -0.15 9.91 0.00; Hf -0.16 4.88 0.05; O 3.35 5.94 0.60; O -1.89 5.97 0.62; O 0.71 1.60 0.62; O 0.74 6.62 0.66; Hf 0.17 2.59 12.40; Zr -2.52 5.10 12.49; Hf 0.20 7.52 12.49; Zr 2.85 4.96 12.49; O -3.09 7.06 12.61; O -0.46 0.73 12.73; O 2.07 6.79 12.79; O -0.60 5.71 13.03; Ni 1.94 2.75 14.49; Ni 0.31 4.54 14.53; Ni 0.09 0.99 14.63; Ni 1.99 6.37 14.72; Ni -1.41 6.32 14.78; Ni -1.47 2.94 14.81; Ni -3.22 4.57 14.89; Ni 3.63 4.44 14.89; Ni 0.25 8.06 14.97"}}, "notes_on_the_results": {"doubts": ["The film is too thin to have a bulk-like middle, so no barrier or field is given, and its polarisation is rough."]}, "run_times": ["r²SCAN+rVV10 relaxation of the film's bulk crystal in VASP (12 atoms): 974 s on 32 vCPUs (AMD EPYC).", "r²SCAN+rVV10, PBEsol, LDA, RPBE, TASK band edges of the film's bulk crystal in VASP (12 atoms): 110 s on 32 vCPUs (AMD EPYC).", "HSE06 band edges of the film's bulk crystal in VASP (12 atoms): 2,856 s on 32 vCPUs (AMD EPYC).", "r²SCAN+rVV10 Berry phases and PBEsol optical permittivity of the film's bulk crystal in VASP (12 atoms): 1,084 s on 32 vCPUs (AMD EPYC).", "r²SCAN+rVV10 relaxation of an electrode's bulk crystal in VASP (4 atoms): 412 s on 16 vCPUs (AMD EPYC).", "search for an interface's structure with the learned potential PET-MAD, 2 runs (102 atoms): 601 to 610 s each on 32 vCPUs (AMD EPYC).", "first relaxation of a capacitor with the learned potential PET-MAD, 7 runs (126 atoms): 13 to 19 s each on 8 vCPUs (Intel Xeon).", "r²SCAN+rVV10 relaxation of a capacitor in VASP, with steps from PET-MAD, 8 runs (126 atoms): 5,775 to 10,553 s each on 32 vCPUs (AMD EPYC, Intel Xeon).", "r²SCAN+rVV10 single point of a capacitor in VASP, with Bader charges by critic2 (126 atoms): 2,819 s on 32 vCPUs (Intel Xeon).", "PBEsol, LDA, RPBE single points of a capacitor in VASP (126 atoms): 4,778 s on 32 vCPUs (AMD EPYC).", "PBEsol single point of a capacitor in VASP (126 atoms): 3,055 s on 32 vCPUs (Intel Xeon).", "single points of a capacitor in VASP, with no result: 3,842 s on 32 vCPUs (AMD EPYC).", "r²SCAN+rVV10 band edges and Berry phase of a crystal that repeats the film's middle in VASP (12 atoms): 85 s on 32 vCPUs (AMD EPYC)."]}